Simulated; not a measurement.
{"title": "Rh dissolved in Au", "series": ["Guests in Au, on the host's site", "Rh in elemental metals, on the host's site"], "method": "Plane-wave PAW DFT in our DFT code, in a neutral periodic cell of the ideal crystal, of fixed size, at 0 K, with no zero-point energy or spin–orbit coupling. The learned potential PET-MAD-S 1.6 proposed starting structures, and gives none of the values. r²SCAN relaxed them with quicker settings: a 2×2×2 k-mesh, a smearing of 0.2 eV, coarser grids, larger cores for a host's late metals, and plane waves that fade out around 390 eV. r²SCAN's energies are single points at those structures, on a 6×6×6 mesh (interpolated from a coarser one) with that cutoff at 450 eV and a search for lower electronic and magnetic states, and are extrapolated from a smearing of 0.1 eV to none. PBEsol, RPBE and optB86b-vdW gave single points on the coarse mesh, with spin only where r²SCAN has moments and with those structures stretched to each one's own lattice, and take r²SCAN's correction for the mesh.", "definitions": "A solution energy is that of putting one guest atom in the crystal, and is positive where that costs energy. The guest comes from face-centred cubic Rh. A removed host atom joins the host. A relaxation volume is by how much the defect would swell a free crystal, from the cell's pressure. The strain energy is roughly what that swelling would take off the solution energy, and hasn't been taken off. A route's highest saddle includes the making of any vacancy, and so is its activation energy in equilibrium, along its easiest direction. Routes and sites that aren't listed aren't compared, and may be lower.", "known_errors": "These solution energies haven't been checked against measurements. In metals, solutes' activation energies by vacancies were on average 6% off the measured ones, and their differences 74%. That misses our mark for the differences. In tests, a final mesh 1.6 times as dense moved 9 solution energies by 0.03 eV on average (0.9% of their size, and 0.06 eV at most). Cells of twice the size moved 15 solution energies by 0.05 eV on average (1.4% of their size, and 0.19 eV at most). VASP in our DFT code's place moved 9 solution energies by 0.01 eV on average (0.3% of their size, and 0.03 eV at most).", "host": {"name": "Au", "structure": "face-centred cubic", "space_group": "Fm-3m (225)", "r²SCAN lattice constants, Å": [4.125, 4.125, 4.125], "r²SCAN bulk modulus, GPa": 154, "supercell": "108 sites, at least 12.37 Å from their images"}, "sites": {"on the Au site": {"solution energy, eV": {"r²SCAN": 0.36, "PBEsol": 0.37, "RPBE": 0.36, "optB86b-vdW": 0.35}, "agreement": "r²SCAN, PBEsol, RPBE and optB86b-vdW put it from 0.35 to 0.37 eV, a spread of 6% of r²SCAN's value.", "in r²SCAN": {"guest's nearest atoms' distances, Å": {"Au": [2.88, 2.88, 2.88, 2.88, 2.88, 2.88, 2.88, 2.88, 2.88, 2.88, 2.88, 2.88]}, "guest's Bader charge, e": 0.15, "guest's Bader volume, Å³": 15.6, "guest's moment, μB": 0.0, "relaxation volume, Å³": -3.7, "those distances in the perfect crystal, Å": {"Au": [2.92, 2.92, 2.92, 2.92, 2.92, 2.92, 2.92, 2.92, 2.92, 2.92, 2.92, 2.92]}, "guest's distance from the site, Å": 0.0, "largest move of a host atom, Å": 0.04, "strain energy of the fixed cell, eV": 0.0, "atoms around the guest (x y z from it, Å)": "Au -2.04 -2.04 0.00; Au 2.04 -2.04 0.00; Au -2.04 0.00 -2.04; Au 2.04 0.00 -2.04; Au -2.04 0.00 2.04; Au 0.00 2.04 -2.04; Au -2.04 2.04 0.00; Au 2.04 0.00 2.04; Au 0.00 -2.04 -2.04; Au 0.00 -2.04 2.04; Au 0.00 2.04 2.04; Au 2.04 2.04 0.00"}}}, "compared": {"each route's highest saddle over the guest on its lowest site, eV": {"by vacancies": {"r²SCAN": 1.77, "PBEsol": 2.19, "RPBE": 1.57, "optB86b-vdW": 2.01}}}, "run_times": ["r²SCAN relaxation of the perfect supercell, in our DFT code (108 atoms): 112 s on 16 vCPUs (AMD EPYC).", "r²SCAN single points at the full cutoff, on the fine mesh with a search for lower electronic states, and on the coarse mesh, in our DFT code, 2 runs (108 atoms): 39 to 50 s each on one H100.", "single points in PBEsol, RPBE, optB86b-vdW, in our DFT code, 2 runs (108 atoms): 16 to 20 s each on one H100.", "relaxations of a reference crystal or molecule in each functional, in our DFT code, 4 runs (1 atoms): 6 to 14 s each on 8 vCPUs (AMD EPYC, Intel Xeon).", "a search for single sites' forms with the learned potential PET-MAD-S 1.6, which only proposes structures (108 atoms): 75 s on 4 vCPUs (AMD EPYC).", "r²SCAN relaxations of one site, in our DFT code (108 atoms): 398 s on 8 vCPUs (AMD EPYC 9755)."]}